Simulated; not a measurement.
{"title": "SiCl₃* + H* → SiCl₂* + HCl(g), at two bonded surface atoms (Ge–SiCl₃ and Ge–H) on otherwise H-covered Si(110)", "sort": "elimination from an adsorbed fragment", "process": "epitaxy on Si from the vapour, or its doping, pretreatment or contamination", "equation": "SiCl₃* + H* → SiCl₂* + HCl(g)", "surface": "H-covered Si(110): unreconstructed. Each dangling bond bears H, except at the reacting site. The site is two bonded surface atoms (Ge and Ge), of which the first bears SiCl₃ and the second H. In the equation, * marks a group on the surface.", "series": [{"series": "elimination from an adsorbed fragment, as the reaction changes (crystal: Si; face: (110); cover of the other sites: H; site: two bonded surface atoms; site's atoms: Ge and Ge)", "what_changes": "the reaction", "here": "SiCl₃* + H* → SiCl₂* + HCl(g), at two bonded surface atoms (Ge–SiCl₃ and Ge–H)"}, {"series": "elimination from an adsorbed fragment, as the face changes (reaction: SiCl₃* + H* → SiCl₂* + HCl(g); crystal: Si; cover of the other sites: H; site's atoms: Ge and Ge)", "what_changes": "the face", "here": "(110), at two bonded surface atoms (Ge–SiCl₃ and Ge–H)"}, {"series": "elimination from an adsorbed fragment, as the site's atoms change (reaction: SiCl₃* + H* → SiCl₂* + HCl(g); crystal: Si; face: (110); cover of the other sites: H; site: two bonded surface atoms)", "what_changes": "the site's atoms", "here": "at two bonded surface atoms (Ge–SiCl₃ and Ge–H)"}], "method": {"slab": "The slab has 5 atomic layers, and was built at the bulk's r²SCAN+rVV10 lattice constants. Its lowest layer is held, as is the underside's ending of H. The top's reconstruction and cover were chosen, and weren't tested against others. For this record DFT relaxed all but the 24 held atoms of the slab's 87 (Ge₂Si₅₉H₂₃Cl₃), in a periodic cell of 11.53 by 10.87 Å at 90° (1.25 nm²) that is 25 Å high. Any DFT that went into making the slab beforehand, as for its lattice constants, was done in our DFT code, another plane-wave PAW code.", "dft": "Plane-wave PAW DFT in VASP 6.6.1, with a cutoff of 500 eV, a 2×2 mesh of k-points shifted from Γ by 0.5 and 0.5 of a step, Gaussian smearing of 0.02 eV and a dipole correction. Each gas is one molecule in a box, at the same cutoff. The PAW datasets are VASP's Cl_h, Ge_d, H_GW and Si, whose projectors are applied in real space on slabs. Structures were converged on r²SCAN+rVV10's own forces, to 0.03 eV/Å unless a doubt says otherwise, by our optimiser, in which a learned potential only chooses the next point. Each energy is then a single point from a fresh start, with its total moment held at a whole number. Where a closed shell on a slab had orbitals that polarise easily, or a narrow gap, a start with opposed moments was tried too, and a triplet if that won, if the gap was narrow or, in r²SCAN+rVV10, if one atom had filled and empty levels close together. A molecule with a small gap was tried at other total moments. Other methods began from r²SCAN+rVV10's moments, and on a slab kept an open shell's total. The lowest state is given, and that search can miss a lower one. The values in HSE06-D3(BJ), rev-vdW-DF2 and RPBE are such single points on r²SCAN+rVV10's structures, and not those methods' own minima or saddles. RPBE has no dispersion term, so can put a state that dispersion binds, as it does a large adsorbed molecule, far too high. Short launches in RPBE start each run, seed its spins, and print the charges of r²SCAN+rVV10's orbitals, which they then hold still. Their energies and forces, of which VASP can warn, aren't used.", "search": "Paths were searched with the potential PET-MAD (PET-MAD-S 1.6, learned from r²SCAN without spin), with D3(BJ) added. From 6 choices of reacting atoms it relaxed 95 poses with the bonds half made, tried to climb from 10 of them to saddles, and drove the bonds from 10 other starts, and found 18 paths, repeats included. The choices were of these sorts: the group's Cl leaves with the other site's H; the group's Cl leaves with the other site's H, and its Si atom bonds to that site. 2 of the lowest paths were then tried in DFT. The record gives one that runs downhill from the gas if there is one, and otherwise the lowest, preferring those without side reactions. Each saddle has a negative curvature in DFT, and was followed down on both sides. A lower path, or another reaction altogether, may exist.", "clusters": "A value “on a cluster” is the slab's in HSE06-D3(BJ), plus the named method's less HSE06-D3(BJ)'s on H9Cl3Ge2Si3, which is cut from each structure around the reacting atoms, with H on its 7 cut bonds. A gas is its own cluster. Those runs are PySCF's, all-electron and scalar-relativistic (X2C), with density fitting and no counterpoise correction. The functionals are in x2c-TZVPPall with added diffuse functions, and the VV10 and rVV10 terms are evaluated on densities that were converged without them. CCSD(T) is on restricted Hartree–Fock orbitals in x2c-TZVPPall, with a frozen core, and without the empty natural orbitals that MP2 and HSE06 hardly fill. MP2 adds those orbitals and the step to x2c-QZVPPall with diffuse functions, without extrapolating. Whatever the cluster leaves out, such as most of a molecule's binding by dispersion, stays the hybrid's. As a test of the cut, the change from r²SCAN+rVV10 to HSE06-D3(BJ) in the barrier differs by 0.03 eV between cluster and slab, or 1% of that value. In six other cases, ωB97M-V's values on a cluster lay a mean 0.07 eV (6%) from its values on the whole slab in our DFT code, mostly binding more, and 0.19 eV (25%) for one adsorption.", "zero_point_terms": "They are harmonic, from the vibrations of 10 atoms at and around the reacting bonds, with all the others held. Each is for r²SCAN+rVV10's own states, and needn't suit a method whose value is between others. DFT's are from central differences of 0.03 Å, which soften the turning of an X–H, so that a free H₂'s or HF's reads up to about 200i cm⁻¹. "}, "known_errors": ["This sort of step hasn't been checked against measurements. Where 17 of our saddles' energies from the gas were set against experiments, mostly for small molecules on silicon and metals, r²SCAN+rVV10 was off by 0.38 eV on average (70% of their mean size), and too low in 16. On the same structures the error was 0.30 eV (55%) in rev-vdW-DF2, 0.28 eV (51%) in RPBE. These checks, and any counts of repeated searches, are from calculations in our DFT code, another code. On our DFT code's structures for 81 cases, VASP's barriers and energies differed from that code's by a mean 0.016 eV in r²SCAN+rVV10 (1.4% of their mean size), by 0.009 eV or less in HSE06-D3(BJ) and RPBE (under 1%), and by 0.031 eV in rev-vdW-DF2 (3%). In the 38 quickest of 64 cases that were repeated whole, r²SCAN+rVV10's values differed by a median 0.013 eV (1%). But three of those searches ended with another path or site, and had values up to fourfold, or 1.5 eV, apart.", "In 94 random steps of this kind, a second search with two to four times the tries found a path more than 0.1 eV lower, or one with no barrier, in 6, where barriers averaged 1.0 eV. Six slower ones hadn't ended, and neither search can find a mechanism that wasn't among its routes.", "In our DFT code, a finer k-mesh moved barriers and reaction energies by under 0.01 eV on average (under 1%), and by 0.17 eV at most.", "Energies are electronic ones, extrapolated to no smearing, with no zero-point, thermal or entropy terms and no spin–orbit coupling. They hold for this slab and coverage, and the slab's size wasn't varied for this case."], "doubts": ["Some of these results are doubtful; see the notes after them."], "reacting_bonds": {"site_and_mechanism": "the group's Cl leaves with the other site's H, and its Si atom bonds to that site", "bonds_to_form": ["Cl86–H83", "Si84–Ge2"], "bonds_to_break": ["Si84–Cl86", "Ge2–H83"]}, "outcome": "One saddle was found on the path.", "values": [{"quantity": "barrier", "definition": "The energy of the saddle less that of the surface before the step.", "eV": {"r²SCAN+rVV10": 2.67, "CCSD(T) on a cluster": 2.84, "HSE06-D3(BJ)": 2.6, "rev-vdW-DF2": 2.33, "RPBE": 2.23, "ωB97M-V on a cluster": 2.83}, "agreement": "The slab's 3 methods with dispersion span 0.34 eV, or 13% of r²SCAN+rVV10's value.", "zero_point_term_to_add_eV": {"r²SCAN+rVV10": -0.06}}, {"quantity": "reverse barrier", "definition": "The energy of the saddle less that of the path's end.", "eV": {"r²SCAN+rVV10": 0.49, "CCSD(T) on a cluster": 0.59, "HSE06-D3(BJ)": 0.44, "rev-vdW-DF2": 0.29, "RPBE": 0.33, "ωB97M-V on a cluster": 0.47}, "agreement": "The slab's 3 methods with dispersion span 0.20 eV, or 41% of r²SCAN+rVV10's value.", "zero_point_term_to_add_eV": {"r²SCAN+rVV10": -0.03}}, {"quantity": "reaction energy", "definition": "The energy of the products apart less that of the surface before the step. It's negative where the step releases energy. The surface after was relaxed from this path's end, and may not be in its lowest form.", "eV": {"r²SCAN+rVV10": 2.36, "CCSD(T) on a cluster": 2.41, "HSE06-D3(BJ)": 2.38, "rev-vdW-DF2": 2.23, "RPBE": 1.79, "ωB97M-V on a cluster": 2.53}, "agreement": "The slab's 3 methods with dispersion agree on the sign, and span 0.15 eV, or 6% of r²SCAN+rVV10's value. RPBE, without dispersion, has the same sign as r²SCAN+rVV10.", "zero_point_term_to_add_eV": {"r²SCAN+rVV10": -0.06}}, {"quantity": "reaction energy before anything leaves", "definition": "The energy of the path's end less that of the surface before the step.", "eV": {"r²SCAN+rVV10": 2.17, "CCSD(T) on a cluster": 2.25, "HSE06-D3(BJ)": 2.17, "rev-vdW-DF2": 2.04, "RPBE": 1.9, "ωB97M-V on a cluster": 2.36}, "agreement": "The slab's 3 methods with dispersion agree on the sign, and span 0.13 eV, or 6% of r²SCAN+rVV10's value. RPBE, without dispersion, has the same sign as r²SCAN+rVV10.", "zero_point_term_to_add_eV": {"r²SCAN+rVV10": -0.04}}, {"quantity": "desorption energy of what leaves", "definition": "The energy of the products apart less that of the path's end. It includes the surface's relaxation afterwards, and no barrier to it was searched for.", "eV": {"r²SCAN+rVV10": 0.19, "CCSD(T) on a cluster": 0.16, "HSE06-D3(BJ)": 0.22, "rev-vdW-DF2": 0.18, "RPBE": -0.11, "ωB97M-V on a cluster": 0.18}, "agreement": "The slab's 3 methods with dispersion agree on the sign, and span 0.04 eV, or 21% of r²SCAN+rVV10's value. RPBE, without dispersion, has the opposite sign to r²SCAN+rVV10.", "zero_point_term_to_add_eV": {"r²SCAN+rVV10": -0.02}}], "rate_constants": {"about": "log₁₀ of rates in s⁻¹ over one saddle at one site, by harmonic transition-state theory. Each takes its method's energies, and r²SCAN+rVV10's quantum vibrations of the atoms that the zero-point terms cover, with those under 50 cm⁻¹ raised to that. The spread is that of the methods with dispersion. It isn't the whole error, since tunnelling, other paths, anharmonic motion and the other atoms' entropy are left out. None is given where a barrier is too low for the theory, or from a molecule that the method binds by under 3kT. They haven't been checked against measurements, and aren't rates of growth or etching.", "tables": [{"of": "From the surface before the step over the saddle.", "rates": [{"celsius": 400, "log10_per_second": {"r²SCAN+rVV10": -5.4, "CCSD(T) on a cluster": -6.7, "HSE06-D3(BJ)": -4.9, "rev-vdW-DF2": -2.9, "RPBE": -2.1, "ωB97M-V on a cluster": -6.6}, "spread_in_decades": 3.8}, {"celsius": 600, "log10_per_second": {"r²SCAN+rVV10": -0.8, "CCSD(T) on a cluster": -1.9, "HSE06-D3(BJ)": -0.5, "rev-vdW-DF2": 1.1, "RPBE": 1.7, "ωB97M-V on a cluster": -1.8}, "spread_in_decades": 3.0}, {"celsius": 800, "log10_per_second": {"r²SCAN+rVV10": 2.0, "CCSD(T) on a cluster": 1.2, "HSE06-D3(BJ)": 2.3, "rev-vdW-DF2": 3.6, "RPBE": 4.1, "ωB97M-V on a cluster": 1.3}, "spread_in_decades": 2.4}, {"celsius": 1000, "log10_per_second": {"r²SCAN+rVV10": 4.0, "CCSD(T) on a cluster": 3.3, "HSE06-D3(BJ)": 4.2, "rev-vdW-DF2": 5.3, "RPBE": 5.7, "ωB97M-V on a cluster": 3.3}, "spread_in_decades": 2.0}]}, {"of": "Backwards from the path's end over the saddle. The molecule can desorb instead, so this doesn't rank gases by how readily they react.", "rates": [{"celsius": 400, "log10_per_second": {"r²SCAN+rVV10": null, "CCSD(T) on a cluster": null, "HSE06-D3(BJ)": 9.1, "rev-vdW-DF2": null, "RPBE": null, "ωB97M-V on a cluster": null}}]}]}, "notes": ["The first search's path had its top at +2.67 eV from the surface before the step in r²SCAN+rVV10, and a saddle at which none of the step's bonds was clearly changing. So the search was repeated from another seed. That gave a path whose saddles and end reach +2.67 eV, and whose last energy, with any further reactions, is +2.36 eV. It was less sound or not clearly better, so this record gives the first. The first's last energy is +2.36 eV.", "HSE06-D3(BJ)'s exact exchange is on VASP's coarser grid (PRECFOCK = Fast). "], "states": {"about": "All of these are r²SCAN+rVV10's, unless a key names another method. An atom's number is its place in the cell, and a bonded neighbour is any atom within about 1.3 times the sum of the covalent radii, which at a saddle can be a mere contact. Energies count from the surface before the step, with any arriving gas far away. An imaginary wavenumber is from DFT's curvature along a direction that the optimiser's model gave, so its size is roughly a lower limit. Stiff vibrations are the harmonic ones above 1300 cm⁻¹, of the atoms around the reacting bonds alone. A slab's gap and edges are those of the whole thin slab at its k-points, surface states and underside included, so they aren't the material's own. Those points omit Γ, so they can overstate even the slab's gap, and serve only to compare states. Where a molecule has no bound empty level, its LUMO is a state of its box. The dipole is the whole cell's, and is positive where its positive end is on top. Bader's charges are left out where their basins were doubtful, and on a slab with covalent bonds between like atoms, where their signs can mislead. Hirshfeld's are on another scale, and are usually several times smaller. ", "in_order": [{"state": "the surface before the step", "is": "a minimum", "energy_eV": 0.0, "lengths_Å": {"Cl86–H83": 3.12, "Si84–Ge2": 3.78, "Si84–Cl86": 2.05, "Ge2–H83": 1.54}, "stiff_vibrations_per_cm": [2078, 2162], "bonded_neighbours_Å": {"Ge2": "H83 1.54, Si4 2.38, Si14 2.38, Ge5 2.43", "H83": "Ge2 1.54", "Si84": "Cl85 2.05, Cl86 2.05, Cl87 2.05, Ge5 2.42", "Cl86": "Si84 2.05"}, "hirshfeld_charges_e": {"Ge2": 0.04, "H83": -0.06, "Si84": 0.28, "Cl86": -0.08}, "gap_eV": {"r²SCAN+rVV10": 2.05, "HSE06-D3(BJ)": 2.49}, "band_edges_from_the_vacuum_eV": {"r²SCAN+rVV10": {"highest_filled": -5.62, "lowest_empty": -3.57}, "HSE06-D3(BJ)": {"highest_filled": -5.88, "lowest_empty": -3.4}}, "dipole_e_Å": -0.23}, {"state": "the path's start", "is": "a minimum", "energy_eV": 0.0, "lengths_Å": {"Cl86–H83": 3.1, "Si84–Ge2": 3.66, "Si84–Cl86": 2.05, "Ge2–H83": 1.54}}, {"state": "the saddle", "is": "a saddle", "energy_eV": 2.67, "lengths_Å": {"Cl86–H83": 1.34, "Si84–Ge2": 3.43, "Si84–Cl86": 3.93, "Ge2–H83": 2.22}, "angles_deg": {"Si84–Cl86–H83": 60, "Ge2–H83–Cl86": 170, "Cl86–Si84–Ge2": 57, "H83–Ge2–Si84": 72}, "stiff_vibrations_per_cm": [2097, 2141], "bonded_neighbours_Å": {"Ge2": "Si4 2.42, Si14 2.45, Ge5 2.51", "H83": "Cl86 1.34", "Si84": "Cl85 2.02, Cl87 2.02, Ge5 2.36", "Cl86": "H83 1.34"}, "hirshfeld_charges_e": {"Ge2": -0.04, "H83": 0.03, "Si84": 0.33, "Cl86": -0.17}, "gap_eV": {"r²SCAN+rVV10": 1.16, "HSE06-D3(BJ)": 1.57}, "dipole_e_Å": -0.17}, {"state": "the path's end", "is": "a minimum", "energy_eV": 2.17, "lengths_Å": {"Cl86–H83": 1.29, "Si84–Ge2": 2.4, "Si84–Cl86": 3.86, "Ge2–H83": 2.85}, "stiff_vibrations_per_cm": [2187, 2738], "bonded_neighbours_Å": {"Ge2": "Si4 2.38, Si14 2.39, Si84 2.40, Ge5 2.51", "H83": "Cl86 1.29", "Si84": "Cl85 2.04, Cl87 2.04, Ge5 2.34, Ge2 2.40", "Cl86": "H83 1.29"}, "hirshfeld_charges_e": {"Ge2": -0.04, "H83": 0.06, "Si84": 0.2, "Cl86": -0.09}, "gap_eV": {"r²SCAN+rVV10": 1.82, "HSE06-D3(BJ)": 2.23}, "dipole_e_Å": -0.32}, {"state": "the surface after the step", "is": "a minimum", "lengths_Å": {"Si84–Ge2": 2.36}, "stiff_vibrations_per_cm": [2184], "bonded_neighbours_Å": {"Ge2": "Si84 2.36, Si4 2.38, Si14 2.38, Ge5 2.50", "Si84": "Cl87 2.05, Cl85 2.05, Ge2 2.36, Ge5 2.36"}, "hirshfeld_charges_e": {"Ge2": -0.04, "Si84": 0.2}, "gap_eV": {"r²SCAN+rVV10": 1.82, "HSE06-D3(BJ)": 2.23}, "band_edges_from_the_vacuum_eV": {"r²SCAN+rVV10": {"highest_filled": -5.39, "lowest_empty": -3.57}, "HSE06-D3(BJ)": {"highest_filled": -5.63, "lowest_empty": -3.4}}, "dipole_e_Å": -0.18}, {"state": "the leaving gas", "is": "a molecule of HCl", "lengths_Å": {"Cl86–H83": 1.28}, "stiff_vibrations_per_cm": [2974], "bonded_neighbours_Å": {"H83": "Cl86 1.28", "Cl86": "H83 1.28"}, "hirshfeld_charges_e": {"H83": 0.11, "Cl86": -0.11}, "homo_lumo_gap_eV": {"r²SCAN+rVV10": 7.8, "HSE06-D3(BJ)": 8.31}}]}, "structures": {"about": "Positions in Å of the reacting groups and the atoms that hold them, with the vacuum along +z. The slab is periodic in its plane, so two bonded atoms may be printed a cell apart. The minima and saddles are r²SCAN+rVV10's.", "the path's start": "Ge2 3.78 1.30 14.89; Si4 1.88 2.72 14.87; Ge5 5.79 2.66 15.00; Si14 3.83 -0.03 12.93; H83 3.72 0.38 16.12; Si84 5.77 3.16 17.34; Cl85 4.10 4.09 18.05; Cl86 5.80 1.30 18.22; Cl87 7.39 4.15 18.11", "the saddle": "Ge2 3.73 1.09 15.24; Si4 1.95 2.68 14.88; Ge5 5.70 2.54 14.70; Si14 3.85 0.03 13.03; H83 4.21 0.20 17.22; Si84 5.73 3.30 16.93; Cl85 4.16 3.90 18.05; Cl86 4.62 -0.14 18.45; Cl87 7.19 2.73 18.21", "the path's end": "Ge2 3.76 1.34 14.93; Si4 1.86 2.76 14.83; Ge5 5.84 2.74 14.85; Si14 3.83 -0.08 13.00; H83 2.68 0.30 17.35; Si84 4.86 2.15 16.90; Cl85 3.78 3.44 18.06; Cl86 2.04 0.01 18.43; Cl87 5.93 0.96 18.16"}, "notes_on_the_results": {"doubts": ["At the saddle none of the step's own bonds is clearly forming or breaking: each is either well beyond a bond's length or little changed by the unstable mode, in which Cl87 moves most. So it's either a very loose saddle or that of another motion on the way, such as a group's turning. Values that rest on it are this path's, and a better path may lie lower."]}, "run_times": ["relaxations with the learned potential PET-MAD and D3(BJ) (87 atoms): 29 s on 8 vCPUs (AMD EPYC).", "search for the step's paths with the learned potential PET-MAD and D3(BJ), 2 runs (87 atoms): 1,642 to 2,526 s each on 16 vCPUs (AMD EPYC, Intel Xeon).", "single points of a molecule or a capped cluster in HSE06-D3(BJ), ωB97M-V, r²SCAN+rVV10, in a triple-zeta basis, in PySCF, 5 runs (2 to 17 atoms): 8 to 203 s each on 8 vCPUs (Intel Xeon).", "CCSD(T) of a molecule or a capped cluster in a triple-zeta basis, with MP2 in a quadruple-zeta one, in PySCF, 4 runs (15 to 17 atoms): 505 to 1,698 s each on 16 vCPUs (AMD EPYC, Intel Xeon).", "CCSD(T) of a molecule or a capped cluster in a triple-zeta basis, with MP2 in a quadruple-zeta one, in PySCF (2 atoms): 6 s on 8 vCPUs (AMD EPYC)."]}